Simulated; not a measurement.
{"material": "amorphous TiO₂", "defect": "Rh in place of Ti", "method": "These results are calculated by density functional theory, in the hybrid HSE06 unless a key names another functional. The film is modelled by 6 periodic cells, with no surface, which were chosen from 8 for a low energy and a wide gap. First the learned potential PET-MAD-S 1.6 quenched them from the melt at about 50 K/ps, with springs to keep hot anions from pairing. r²SCAN then aged each by keeping whichever of over 100 local disturbances lowered it, and r²SCAN+rVV10 relaxed it to zero stress. Plain r²SCAN then relaxed its atoms once more. Each site is a random Ti atom of a cell. The film only relaxes about the defect, and isn't melted or annealed with it, so an impurity that was there during growth may be bonded otherwise. Our plane-wave PAW DFT code relaxed each charge at fixed volume and spin, first in r²SCAN (500 eV) from distorted starts and from the neighbouring charges' structures, and then in HSE06 (450 eV) from the best of those, at Γ. Spin–orbit coupling and zero-point motion are left out. Charged cells have Kumagai and Oba's correction, and vertical levels that of Gake et al., both in our own code, with the film's dielectric constants from perturbation theory in r²SCAN, at Γ in one to three of its cells.", "known_error": "In our tests, mostly on vacancies, H and main-group guests in oxides and nitrides, a site's thermodynamic level in HSE06 moved by 0.05 eV in VASP at the same structures (root mean square), by 0.2 in a cell four times as large, and by 0.2 with 60% more starts, which moved a mean of six sites by 0.1. Most hardly moved, and a few by 1 eV or more. Those starts moved HSE06's vertical levels by 0.4 eV, and formation energies in both HSE06 and r²SCAN by 0.2, apart from two sites in Si₃N₄. Where we compared them, HSE06's gaps of such cells lay from about 1.5 eV under measured ones (SiO₂ and AlN) to about 1 over (Nb₂O₅), so whether a level near an edge is in a real film's gap isn't settled.", "check_against_measurements": "In HSE06, eleven vertical levels in amorphous oxides were 0.9 eV from measured absorption, photoemission and detrapping energies (root mean square), which misses our bar of 0.6, though an absorption also has the attraction that these leave out. The error in a change was 1.2 eV, against 2.1 for predicting none. HSE06's thermodynamic levels in two silicate glasses failed against redox potentials in melts: under 80% of pairs were in order, and changes were worse than predicting none. A melt compensates each charge and these cells don't, and the errors follow the defect's charge, by about 1 eV for each unit.", "definitions": "A level is the Fermi level at which two relaxed charges are equal in energy, whatever barrier lies between them. A vertical level keeps the atoms of its first charge, and has no attraction between electron and hole. Each method's edges are its own highest filled and lowest empty levels of the same cell with nothing added. They can be tail states, and they and the film's own traps can lie on the miscoordinated atoms that a fast quench leaves. U is the level at which a charge gains an electron less that at which it loses one. It is given only at sites where every carrier is on or beside the defect, and the spin on the Rh changes in both steps with no bond between anions made or broken, so its mean needn't be the difference of the mean levels. A carrier counts as spread if under about half of it lies in a sphere of 15 atoms' volume. So small a cell can't hold a shallow, hydrogen-like state. A state with no unpaired electron is spin-restricted. Each method has its own state of each charge, which is the lowest that it found, except that one with a spread carrier has to be 0.7 eV lower to count, and one with a carrier trapped elsewhere 0.5 eV. Charges that weren't tried can be lower, as the film itself can trap further carriers. A bond is any contact within 0.45 Å of the covalent radii's sum that no third atom bridges at over 80°. Formation energies have the Fermi level at the method's own valence edge, and exchange atoms with fcc Rh and ω-Ti. They leave out what the glass itself gained, where undoing the defect shows a gain. If the Rh held all the change, its formal valence would be the charge plus 4. An atom's spin or share is that in its Voronoi cell.", "charges_tried": ["+1", "0", "−1", "−2", "−3"], "site": "5 of 6", "place_angstrom": [4.16, 10.36, 9.14], "bonds_of_the_Ti_that_was_there_in_r2scan": "O at 1.79, O at 1.94, O at 2.00, O at 2.01, O at 2.06, O at 2.08 Å", "the_host_cells_atoms_by_number_of_bonds_in_r2scan": {"O": {"2": 16, "3": 49, "4": 7}, "Ti": {"5": 12, "6": 21, "7": 3}}, "structure_before_relaxing_made_from_the_r2scan_host": {"lattice_angstrom": [[10.598, 0.088, -0.123], [0.089, 10.547, -0.091], [-0.128, -0.089, 11.126]], "positions_angstrom": {"O1": [3.13, 9.48, 5.54], "O2": [3.75, 8.34, 9.42], "O3": [0.63, 1.91, 8.08], "O4": [7.34, 2.26, 3.4], "O5": [7.53, 2.37, 9.15], "O6": [6.27, 10.16, 5.37], "O7": [8.81, 9.53, 0.02], "O8": [8.12, 7.13, 4.63], "O9": [8.92, 0.26, 5.01], "O10": [9.63, 1.46, 10.42], "O11": [5.44, 4.07, 9.72], "O12": [1.95, 5.38, 2.14], "O13": [6.67, 7.08, 6.96], "O14": [5.39, 8.2, 3.67], "O15": [3.64, 4.04, 0.66], "O16": [0.79, 0.66, 3.8], "O17": [9.02, 5.43, 6.49], "O18": [6.1, 1.52, 6.97], "O19": [10.34, 7.64, 5.94], "O20": [7.91, 5.31, 10.35], "O21": [2.17, 3.1, 3.22], "O22": [5.11, 6.12, 11.08], "O23": [2.23, 6.89, 5.01], "O24": [5.13, 3.42, 3.04], "O25": [3.52, 4.98, 4.67], "O26": [7.21, 5.79, 2.03], "O27": [8.35, 9.03, 6.47], "O28": [0.64, 10.0, 6.58], "O29": [6.01, 10.56, 2.42], "O30": [3.5, 0.93, 7.66], "O31": [9.66, 4.08, 8.82], "O32": [0.9, 4.98, 6.38], "O33": [2.56, 6.31, 10.87], "O34": [4.18, 6.16, 2.51], "O35": [1.37, 2.35, 0.89], "O36": [4.38, 1.67, 1.07], "O37": [5.25, 1.43, 9.38], "O38": [9.12, 7.21, 8.45], "O39": [0.69, 5.95, 9.11], "O40": [3.6, 5.98, 8.48], "O41": [7.16, 1.04, 0.64], "O42": [3.0, 0.09, 2.86], "O43": [9.89, 7.13, 0.0], "O44": [0.43, 8.78, 4.14], "O45": [6.05, 5.76, 4.3], "O46": [0.76, 10.27, 1.14], "O47": [2.78, 3.23, 9.5], "O48": [1.81, 7.35, 7.38], "O49": [5.58, 9.85, 10.35], "O50": [8.08, 4.43, 4.51], "O51": [7.53, 10.13, 8.44], "O52": [6.28, 7.63, 9.26], "O53": [3.29, 3.84, 7.0], "O54": [4.33, 6.8, 6.23], "O55": [10.52, 4.6, 0.42], "O56": [8.95, 1.49, 7.19], "O57": [2.75, 0.55, 10.2], "O58": [6.61, 8.27, 1.22], "O59": [4.0, 8.55, 0.94], "O60": [9.91, 2.73, 2.27], "O61": [2.97, 8.24, 3.13], "O62": [1.12, 8.0, 1.58], "O63": [0.93, 8.61, 9.83], "O64": [8.27, 8.79, 3.0], "O65": [1.73, 1.91, 5.9], "O66": [6.5, 4.29, 7.0], "O67": [9.08, 0.44, 2.24], "O68": [4.9, 9.3, 7.54], "O69": [9.97, 2.68, 5.0], "O70": [6.81, 3.5, 1.24], "O71": [4.1, 1.34, 4.84], "O72": [-0.13, 4.94, 3.57], "Ti73": [7.53, 0.26, 6.55], "Ti74": [-0.62, 4.42, 5.19], "Ti75": [2.81, 5.58, 6.51], "Ti76": [0.62, 4.04, 2.14], "Ti77": [2.39, 1.54, 4.17], "Ti78": [2.83, 2.16, 11.14], "Ti79": [10.36, 1.41, 0.96], "Ti80": [6.63, 4.93, 0.08], "Ti81": [4.56, 0.14, 6.1], "Ti82": [7.0, 7.32, 3.13], "Ti83": [5.91, 1.85, 1.92], "Ti84": [4.88, 7.5, 7.9], "Ti85": [9.0, 1.65, 3.63], "Ti86": [9.2, 8.66, 4.8], "Ti87": [9.77, 5.48, 10.18], "Ti88": [9.52, 2.36, 8.8], "Ti89": [2.43, 2.4, 7.66], "Ti90": [1.58, 8.54, 5.8], "Ti91": [3.72, 4.79, 10.17], "Ti92": [6.8, 0.66, 9.95], "Ti93": [6.84, 4.29, 3.14], "Ti94": [7.78, 9.87, 1.47], "Ti95": [1.46, 9.57, 2.8], "Ti96": [2.67, 6.98, 1.54], "Ti97": [10.57, 8.75, 0.02], "Ti98": [10.46, 6.39, 7.28], "Ti99": [7.19, 5.58, 5.88], "Ti100": [4.5, 9.42, 2.48], "Ti101": [0.01, 1.09, 6.36], "Ti102": [2.07, 7.3, 9.3], "Ti103": [7.72, 8.19, 8.07], "Ti104": [3.97, 6.92, 4.31], "Ti105": [6.11, 2.94, 8.19], "Ti106": [3.55, 4.41, 2.94], "Ti107": [5.35, 7.99, 10.91], "Rh108": [4.16, 10.36, 9.14]}}, "gap_in_hse06_ev": 4.22, "gap_in_r2scan_ev": 2.98, "levels": [{"charges": "+1/0", "above_valence_edge_in_hse06_ev": 1.32, "below_conduction_edge_in_hse06_ev": 2.89, "above_valence_edge_in_r2scan_ev": 0.83}, {"charges": "0/−1", "above_valence_edge_in_hse06_ev": 1.92, "below_conduction_edge_in_hse06_ev": 2.29, "above_valence_edge_in_r2scan_ev": 1.44}, {"charges": "−1/−2", "above_valence_edge_in_hse06_ev": 3.14, "below_conduction_edge_in_hse06_ev": 1.08, "above_valence_edge_in_r2scan_ev": 2.46}, {"charges": "−2/−3", "above_valence_edge_in_hse06_ev": 3.33, "below_conduction_edge_in_hse06_ev": 0.89, "above_valence_edge_in_r2scan_ev": 2.44}], "vertical_levels": [{"from_charge": "+1", "to_charge": "0", "above_valence_edge_in_hse06_ev": 2.31, "below_conduction_edge_in_hse06_ev": 1.91}, {"from_charge": "0", "to_charge": "+1", "above_valence_edge_in_hse06_ev": 0.45, "below_conduction_edge_in_hse06_ev": 3.77}, {"from_charge": "0", "to_charge": "−1", "above_valence_edge_in_hse06_ev": 2.82, "below_conduction_edge_in_hse06_ev": 1.39}, {"from_charge": "−1", "to_charge": "0", "above_valence_edge_in_hse06_ev": 1.07, "below_conduction_edge_in_hse06_ev": 3.15}, {"from_charge": "−2", "to_charge": "−1", "above_valence_edge_in_hse06_ev": 1.54, "below_conduction_edge_in_hse06_ev": 2.68}, {"from_charge": "−2", "to_charge": "−3", "above_valence_edge_in_hse06_ev": 4.03, "below_conduction_edge_in_hse06_ev": 0.19}, {"from_charge": "−3", "to_charge": "−2", "above_valence_edge_in_hse06_ev": 2.65, "below_conduction_edge_in_hse06_ev": 1.56}], "u_by_charge_in_hse06_ev": {"0": 0.6, "−1": 1.21, "−2": 0.19}, "states_in_hse06": [{"charge": "+1", "unpaired_electrons": 2, "carriers": "on or beside the defect", "lowest_of_the_charges_tried_at_fermi_levels": "below 1.32 eV", "formation_energy_in_r2scan_ev": 7.5, "correction_included_in_hse06_ev": 0.1, "bonds_of_the_added_Rh": "O at 1.76, O at 1.92, O at 1.94, O at 2.01, O at 2.04, O at 2.04 Å", "atoms_with_most_spin": [{"atom": "Rh108", "spin": 1.0}, {"atom": "O57", "spin": 0.68, "from_the_added_atom_angstrom": 1.8, "bonds": "Rh at 1.76, Ti at 2.09 Å"}], "other_minima": [{"uncorrected_energy_over_this_in_hse06_ev": 0.16, "unpaired_electrons": 2}, {"uncorrected_energy_over_this_in_hse06_ev": 0.18, "unpaired_electrons": 0}, {"uncorrected_energy_over_this_in_hse06_ev": 1.05, "unpaired_electrons": 4}], "unpaired_electrons_tried_in_either_method": [0, 2, 4], "starts": {"HSE06": 9, "r²SCAN": 21}, "largest_force_ev_per_angstrom": 0.031, "relaxed_positions_of_atoms_that_moved_over_0.15_angstrom": {"O1": [3.18, 9.34, 5.54], "O2": [3.62, 8.42, 9.14], "O18": [6.23, 1.62, 6.95], "O30": [3.39, 0.82, 7.58], "O57": [2.92, 0.52, 10.22], "O68": [5.14, 9.38, 7.58], "Ti78": [2.89, 2.35, 11.21], "Ti81": [4.45, 0.01, 6.07]}}, {"charge": "0", "unpaired_electrons": 1, "carriers": "on or beside the defect", "lowest_of_the_charges_tried_at_fermi_levels": "above 1.32 eV and below 1.92 eV", "formation_energy_in_r2scan_ev": 8.33, "bonds_of_the_added_Rh": "O at 1.88, O at 1.90, O at 2.00, O at 2.02, O at 2.04, O at 2.06 Å", "atoms_with_most_spin": [{"atom": "Rh108", "spin": 0.61}, {"atom": "O57", "spin": 0.15, "from_the_added_atom_angstrom": 1.9, "bonds": "Ti at 1.80, Rh at 1.88 Å"}, {"atom": "O49", "spin": 0.14, "from_the_added_atom_angstrom": 1.9, "bonds": "Rh at 1.90, Ti at 1.96, Ti at 2.02 Å"}], "other_minima": [{"uncorrected_energy_over_this_in_hse06_ev": 0.87, "unpaired_electrons": 3}], "unpaired_electrons_tried_in_either_method": [1, 3, 5], "starts": {"HSE06": 2, "r²SCAN": 11}, "largest_force_ev_per_angstrom": 0.015, "relaxed_positions_of_atoms_that_moved_over_0.15_angstrom": {"O2": [3.63, 8.39, 9.18], "O57": [2.88, 0.62, 10.27], "O68": [5.1, 9.34, 7.55]}}, {"charge": "−1", "unpaired_electrons": 0, "carriers": "on or beside the defect", "lowest_of_the_charges_tried_at_fermi_levels": "above 1.92 eV and below 3.14 eV", "formation_energy_in_r2scan_ev": 9.77, "correction_included_in_hse06_ev": -0.02, "bonds_of_the_added_Rh": "O at 1.96, O at 2.01, O at 2.01, O at 2.02, O at 2.05, O at 2.08 Å", "other_minima": [{"uncorrected_energy_over_this_in_hse06_ev": 0.77, "unpaired_electrons": 2}], "unpaired_electrons_tried_in_either_method": [0, 2, 4], "starts": {"HSE06": 2, "r²SCAN": 15}, "largest_force_ev_per_angstrom": 0.022, "relaxed_positions_of_atoms_that_moved_over_0.15_angstrom": {"O2": [3.59, 8.41, 9.08], "O6": [6.27, 10.3, 5.29], "O30": [3.37, 0.88, 7.59], "O57": [2.89, 0.64, 10.33], "O68": [5.18, 9.29, 7.48], "Rh108": [4.26, 10.35, 9.02]}}, {"charge": "−2", "unpaired_electrons": 1, "carriers": "on or beside the defect", "lowest_of_the_charges_tried_at_fermi_levels": "above 3.14 eV and below 3.33 eV", "formation_energy_in_r2scan_ev": 12.23, "correction_included_in_hse06_ev": 0.0, "bonds_of_the_added_Rh": "O at 1.93, O at 1.95, O at 2.03, O at 2.04 Å", "atoms_with_most_spin": [{"atom": "Rh108", "spin": 0.83}], "other_minima": [{"uncorrected_energy_over_this_in_hse06_ev": 0.89, "unpaired_electrons": 3}], "unpaired_electrons_tried_in_either_method": [1, 3], "starts": {"HSE06": 3, "r²SCAN": 14}, "largest_force_ev_per_angstrom": 0.031, "relaxed_positions_of_atoms_that_moved_over_0.15_angstrom": {"O1": [2.99, 9.5, 5.42], "O2": [3.79, 8.16, 9.55], "O5": [7.68, 2.36, 9.24], "O6": [6.15, 10.22, 5.59], "O7": [8.88, 9.42, 0.12], "O10": [9.77, 1.35, 10.44], "O18": [6.42, 1.8, 6.97], "O30": [3.62, 1.06, 7.56], "O37": [5.37, 1.61, 9.41], "O41": [7.22, 1.18, 0.65], "O49": [6.15, 9.7, 10.76], "O51": [7.39, 10.16, 8.36], "O56": [9.06, 1.4, 7.28], "O58": [6.4, 8.27, 1.48], "O66": [6.5, 4.45, 7.08], "O68": [4.62, 9.06, 7.42], "Ti81": [4.33, 0.02, 6.08], "Ti84": [4.88, 7.32, 7.91], "Ti94": [7.61, 9.86, 1.32], "Ti105": [6.28, 2.99, 8.29], "Rh108": [3.59, 10.02, 8.73]}}, {"charge": "−3", "unpaired_electrons": 0, "carriers": "on or beside the defect", "lowest_of_the_charges_tried_at_fermi_levels": "above 3.33 eV", "formation_energy_in_r2scan_ev": 14.67, "correction_included_in_hse06_ev": 0.12, "bonds_of_the_added_Rh": "O at 2.00, O at 2.01, O at 2.03, O at 2.03 Å", "other_minima": [{"uncorrected_energy_over_this_in_hse06_ev": 0.85, "unpaired_electrons": 2}], "unpaired_electrons_tried_in_either_method": [0, 2, 4], "starts": {"HSE06": 2, "r²SCAN": 20}, "largest_force_ev_per_angstrom": 0.025, "relaxed_positions_of_atoms_that_moved_over_0.15_angstrom": {"O1": [2.92, 9.53, 5.41], "O2": [3.8, 8.16, 9.56], "O5": [7.67, 2.37, 9.26], "O6": [6.11, 10.23, 5.64], "O7": [8.87, 9.42, 0.13], "O10": [9.76, 1.35, 10.44], "O11": [5.48, 4.21, 9.76], "O14": [5.35, 8.19, 3.84], "O18": [6.44, 1.84, 6.97], "O30": [3.61, 1.07, 7.59], "O37": [5.35, 1.64, 9.41], "O41": [7.21, 1.2, 0.65], "O49": [6.16, 9.72, 10.79], "O51": [7.38, 10.18, 8.37], "O54": [4.35, 6.58, 6.19], "O56": [9.04, 1.41, 7.29], "O58": [6.36, 8.3, 1.5], "O66": [6.49, 4.46, 7.08], "O68": [4.61, 8.93, 7.33], "Ti78": [2.82, 2.04, 11.04], "Ti81": [4.27, -0.02, 6.16], "Ti84": [4.91, 7.29, 7.87], "Ti90": [1.42, 8.49, 5.79], "Ti94": [7.59, 9.88, 1.33], "Ti105": [6.27, 3.01, 8.3], "Ti107": [5.27, 8.1, 10.83], "Rh108": [3.6, 9.98, 8.69]}}]}